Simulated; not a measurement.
{"formula": "Y6MgSi2S14", "space_group": "P3", "property": "spin–orbit splittings at the band edges", "method": {"name": "r²SCAN with spin–orbit coupling", "program": "dft", "known_error": "In our tests on 11 semiconductors with no atom heavier than tellurium, r²SCAN's split-off energies were typically 5% under the measured ones (in Carrier and Wei, arXiv:cond-mat/0403409), while its gaps are usually too narrow, and its spin splittings have had only one test against measurement (Sakano et al., arXiv:1205.3005)."}, "notes": ["The bands, and so the gap, were made self-consistent with spin–orbit coupling, with no atom moved.", "The remaining notes are on the crystal's structure and ground state.", "The gap in r²SCAN is typically 20 to 30% too narrow, by our tests."], "values": {"r²SCAN_gap_without_the_coupling_eV": 2.53, "r²SCAN_gap_with_the_coupling_eV": 2.5, "valence_top_at": "Γ", "conduction_bottom_at": "K", "valence_split_off_energy_eV": 0.1, "valence_spin_splitting_meV": 0, "valence_spin_splitting_coefficient_α_eV_Å": 0.07, "conduction_spin_splitting_meV": 0}, "measured": ["Measured on MgY6Si2S14 (hexagonal, P63): band gap 2.26 eV."], "structure": {"cell": {"a": 9.882, "c": 5.663}, "sites": [["Y", "3d", 0.1291, 0.3574, 0], ["Y", "3d", 0.3589, 0.2297, 0.5063], ["Mg", "1a", 0, 0, 0.282], ["Si", "1b", "1/3", "2/3", 0.4109], ["Si", "1c", "2/3", "1/3", 0.9195], ["S", "1b", "1/3", "2/3", 0.7812], ["S", "1c", "2/3", "1/3", 0.2891], ["S", "3d", 0.0905, 0.2504, 0.5258], ["S", "3d", 0.107, 0.5846, 0.2632], ["S", "3d", 0.2502, 0.1575, 0.0425], ["S", "3d", 0.5222, 0.1073, 0.77]], "relaxed_in": "r²SCAN", "starting_structure": "a calculated one from the Materials Project"}, "ground_state": {"method": "r²SCAN", "program": "dft", "energy_above_hull_meV_per_atom": 0, "magnetic_order": "none"}, "notes_on_the_results": {"notes": ["Without the coupling, the valence edge at Γ has three levels within 9.6 meV. With it, the second pair of levels there lies 8.1 meV lower than the first, and the third 107 meV lower. That fits one threefold level which the crystal field has split, with a split-off energy of 103 meV, though the levels' orbitals weren't examined.", "Without the coupling, the conduction edge isn't a threefold level that lies clear of the other bands, so it gets no split-off energy.", "Spins at the valence edge: the band's two branches lie within 1 meV of each other. Near Γ they part by 2αk, with a linear coefficient α of 0.07 eV Å in every direction. The spins mix Rashba's pattern with a radial one. Their component along any one axis makes up at most 44% of their squared length, with each direction of k weighted by its splitting squared. But the spin–orbit field that splits the branches keeps less to one axis than the spins do, since they follow it more fully along some axes than along others. The field's share, which is the largest α² over the sum of α² along α's three principal axes, is 36%, and counts as the overall share. Rashba's pattern makes up 66% of the spins' squared length, with the same weights.", "Spins at the conduction edge: the band's two branches lie within 1 meV of each other. The edge is a valley away from the k-points at which time reversal makes them meet, so it has no linear coefficient."]}, "run_times": {"this_property": ["r²SCAN+SOC single point with band energies (23 atoms, 24 k-points, with a search for the band edges over many further k-points): 74 s on 16 vCPUs (AMD EPYC)."]}}